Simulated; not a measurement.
{"formula": "Y2Zn4Ga3Al", "space_group": "P-4m2", "property": "electric field gradients and quadrupole couplings", "method": {"name": "r²SCAN", "program": "dft", "known_error": "In our tests on 74 crystals, 83 quadrupole couplings of various elements lay typically 10% from the measured ones, and within 25% four times in five, though small ones can be far off."}, "notes": ["The gradients are for atoms at rest. Vzz is the tensor's principal value of largest size. A coupling is the size of eQVzz/h, for the isotope's tabulated quadrupole moment Q (Stone, IAEA, INDC(NDS)-0833, 2021). A site's number counts its element's sites in the structure's order."], "caution": "Some of these results are doubtful; see the notes after them.", "values": {"sites": {"Y": {"Vzz_1e21_V_per_m2": 4.24, "asymmetry": 0.24}, "Zn1": {"Vzz_1e21_V_per_m2": -2.75, "asymmetry": 0.0, "isotope": "67Zn", "quadrupole_coupling_size_MHz": 8.11, "highest_NQR_line_MHz": 2.43}, "Zn2": {"Vzz_1e21_V_per_m2": -2.48, "asymmetry": 0.0, "isotope": "67Zn", "quadrupole_coupling_size_MHz": 7.32, "highest_NQR_line_MHz": 2.2}, "Zn3": {"Vzz_1e21_V_per_m2": 1.42, "asymmetry": 0.89, "isotope": "67Zn", "quadrupole_coupling_size_MHz": 4.18, "highest_NQR_line_MHz": 1.12}, "Ga1": {"Vzz_1e21_V_per_m2": -3.94, "asymmetry": 0.0, "isotope": "69Ga", "quadrupole_coupling_size_MHz": 16.3, "highest_NQR_line_MHz": 8.14}, "Ga2": {"Vzz_1e21_V_per_m2": -0.92, "asymmetry": 0.0, "isotope": "69Ga", "quadrupole_coupling_size_MHz": 3.8, "highest_NQR_line_MHz": 1.9}, "Al": {"Vzz_1e21_V_per_m2": -2.18, "asymmetry": 0.0, "Vzz_axis": "along c", "isotope": "27Al", "quadrupole_coupling_size_MHz": 7.74, "highest_NQR_line_MHz": 2.32}}}, "structure": {"cell": {"a": 4.074, "c": 10.805}, "sites": [["Y", "2g", 0, 0.5, 0.2466], ["Zn", "1a", 0, 0, 0], ["Zn", "1b", 0.5, 0.5, 0], ["Zn", "2g", 0, 0.5, 0.6414], ["Ga", "1c", 0.5, 0.5, 0.5], ["Ga", "2g", 0, 0.5, 0.8626], ["Al", "1d", 0, 0, 0.5]], "relaxed_in": "r²SCAN", "starting_structure": "a calculated one from the Alexandria database"}, "ground_state": {"method": "r²SCAN", "program": "dft", "energy_above_hull_meV_per_atom": 8, "magnetic_order": "none"}, "notes_on_the_results": {"notes": ["By Löwdin's projections, Al's p orbital along the axis of Vzz holds 1.08 electrons, and the two across it 0.78 each on average. These counts move charge from anions to cations, so they compare only between sites with like neighbours, and to about 0.03 electron. In our tests such counts followed large changes of a gradient, but not always those of about 10%.", "At Y, Zn1, Zn2, Zn3, Ga1 and Ga2, a coarser mesh of k-points may change the gradient by up to a quarter, or by 0.04 × 10²¹ V/m² where it is small.", "Where the asymmetry is near 1, Vzz's sign and axis say little."]}, "run_times": {"this_property": ["r²SCAN single point with electric field gradients (10 atoms, 2,250 k-points): 29 s on 16 vCPUs (AMD EPYC).", "r²SCAN single point with electric field gradients (10 atoms, 968 k-points): 39 s on 4 vCPUs (AMD EPYC).", "r²SCAN single point (10 atoms, 486 k-points): 28 s on 4 vCPUs (Intel Xeon).", "Together these used 12 vCPU-minutes."]}}